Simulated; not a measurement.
{"formula": "Y2FeAgC", "space_group": "P4/mmm", "property": "electric field gradients and quadrupole couplings", "method": {"name": "r²SCAN", "program": "dft", "known_error": "In our tests on 74 crystals, none a known magnet or with a U, 83 quadrupole couplings lay typically 10% from the measured ones, but small ones can be far off, and in four salts with nearly degenerate d orbitals Fe's Mössbauer splittings were mostly 1.6 to 3 times too large."}, "notes": ["The gradients are for atoms at rest. Vzz is the tensor's principal value of largest size.", "The gradients are those of the magnetic state, whose order, uneven filling of the orbitals or slight distortion can give a site a gradient or an asymmetry that the structure's symmetry forbids. Where it makes a site's atoms differ, the largest is given.", "The remaining notes are on the crystal's structure and ground state.", "r²SCAN can give a metal moments that are too large, or that the real one lacks, and can choose the wrong order."], "caution": "Some of these results are doubtful; see the notes after them.", "values": {"sites": {"Y": {"Vzz_1e21_V_per_m2": -16.8, "asymmetry": 0.18}, "Fe": {"Vzz_1e21_V_per_m2": -12.9, "asymmetry": 0.0}, "Ag": {"Vzz_1e21_V_per_m2": -0.72, "asymmetry": 0.0, "Vzz_axis": "along c"}, "C": {"Vzz_1e21_V_per_m2": -2.06, "asymmetry": 0.0}}}, "structure": {"cell": {"a": 5.007, "c": 3.743}, "sites": [["Y", "2e", 0, 0.5, 0.5], ["Fe", "1a", 0, 0, 0], ["Ag", "1c", 0.5, 0.5, 0], ["C", "1b", 0, 0, 0.5]], "relaxed_in": "r²SCAN", "starting_structure": "a calculated one from the Open Quantum Materials Database"}, "ground_state": {"method": "r²SCAN", "program": "dft", "energy_above_hull_meV_per_atom": 0, "magnetic_order": "antiferromagnetic"}, "notes_on_the_results": {"notes": ["At Ag, a coarser mesh of k-points changes the gradient by 11%.", "By Löwdin's projections, Ag's d orbitals hold 9.75 electrons, and dxy + dx²−y² − (dxz + dyz)/2 − dz² is +0.01, with z along the axis of Vzz. These counts move charge from anions to cations, so they compare only between sites with like neighbours, and to about 0.03 electron. A positive imbalance makes Vzz more positive, but uneven p orbitals, which aren't counted, often outweigh it.", "At Y, Fe and C, a coarser mesh of k-points may change the gradient by up to a quarter, or by 0.04 × 10²¹ V/m² where it is small."]}, "run_times": {"this_property": ["r²SCAN single point with electric field gradients, 2 runs (10 atoms, spin-polarised): 21 s (972 k-points) and 37 s (2,048 k-points) on 16 vCPUs (AMD EPYC).", "r²SCAN single point (10 atoms, 490 k-points, spin-polarised): 15 s on 16 vCPUs (AMD EPYC).", "Together these used 19 vCPU-minutes."]}}